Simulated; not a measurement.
{"formula": "Sr2CdAsP", "space_group": "Cmc2_1", "property": "orbital make-up of the electronic states", "method": {"name": "r²SCAN+rVV10, with Löwdin's projections of the states", "program": "our DFT code", "known_error": "In our tests on 61 crystals, our DFT code and VASP agreed within 0.05 eV on a centre and 1 point on a share nine times in ten, but another choice of orbitals often changes a share by 10 to 60% of itself, and typically moves a centre by 0.1 eV, or by 0.3 for an early metal's d and 0.7 for a metal's p."}, "notes": ["Our DFT code projects the states on free atoms' orbitals, made orthogonal by Löwdin's method, and our own script averages over energy, so counts and shares are approximate.", "A shell's centre is the mean energy of the middle 80% of its filled states, over all its element's atoms, and its marks are the means around their 10% and 90% points. Its count includes its share of the bonds, so a formally empty shell has one too.", "In our tests against measurement (in arXiv:1505.05245 and arXiv:2007.11150), r²SCAN put the d states of Zn and Cd 1.6 to 3.2 eV too high.", "Energies are from the valence-band top, and states are counted down to −17 eV. A shell may have gaps between its marks, so its centre is a mean and needn't be a level. Weight in a distant band can pull a mark far out, and the centre too.", "The shares of the highest filled and the lowest empty state are means over any states that are degenerate with them. Those within 0.3 eV can differ, since a flatter band nearby can outweigh that state.", "The empty d shell of Sr is projected on for the shares, and not for the counts.", "The d shell of Sr is wide enough to take in part of the neighbours' states, so its weight in the filled states can be too high."], "caution": "Some of these results are doubtful; see the notes after them.", "structure": {"cell": {"a": 4.378, "b": 16.57, "c": 7.619}, "sites": [["Sr", "4a", 0, 0.0375, 0], ["Sr", "4a", 0, 0.2069, 0.3516], ["Cd", "4a", 0, 0.4032, 0.1574], ["As", "4a", 0, 0.4358, 0.7955], ["P", "4a", 0, 0.1741, 0.7447]], "relaxed_in": "r²SCAN+rVV10", "starting_structure": "a calculated one, made by putting other elements into a structure from the Materials Project or the Crystallography Open Database and relaxing it with the learned potential PET-OMat"}, "values": {"filled_shells": {"Cd 4d": {"electrons_per_atom": 10.0, "centre_eV": -8.66, "lower_mark_eV": -9.4, "upper_mark_eV": -8.1}, "As 4s": {"electrons_per_atom": 1.8, "centre_eV": -9.84, "lower_mark_eV": -10.3, "upper_mark_eV": -7.3}, "As 4p": {"electrons_per_atom": 4.8, "centre_eV": -1.53, "lower_mark_eV": -3.3, "upper_mark_eV": -0.6}, "P 3p": {"electrons_per_atom": 4.8, "centre_eV": -1.74, "lower_mark_eV": -3.7, "upper_mark_eV": -0.8}}, "shares_within_0.3_eV_of_the_valence_band_top_percent": {"As 4p": 58, "P 3p": 25, "Sr 4d": 13, "Cd 4d": 2, "the rest": 2}, "shares_within_0.3_eV_of_the_conduction_band_bottom_percent": {"Sr 4d": 22, "As 4s": 7, "P 3p": 7, "As 4p": 7, "the rest": 56}, "shares_of_the_highest_filled_state_percent": {"As 4p": 67, "P 3p": 21, "Sr 4d": 9, "Cd 4d": 2, "the rest": 2}, "shares_of_the_lowest_empty_state_percent": {"Sr 4d": 17, "As 4s": 9, "As 4p": 5, "P 3p": 2, "the rest": 66}}, "ground_state": {"method": "r²SCAN+rVV10", "program": "our DFT code", "energy_above_hull_meV_per_atom": 0, "magnetic_order": "none"}, "notes_on_the_results": {"notes": ["The rest of the states lies in shells that aren't named, such as most elements' outer s, or in no orbital, as between the atoms. At the conduction-band bottom it is so large that the named shells are a poor description. Most metals' empty p shells aren't projected on, so their neighbours' counts and shares take in part of that weight.", "The remaining notes are on the crystal's structure and ground state.", "At its size, the gap in r²SCAN+rVV10 is typically 20 to 40% too narrow, by our tests, and can be under half the real one."]}, "run_times": {"this_property": ["Our DFT code, r²SCAN+rVV10 single point with density of states, 2 runs (10 atoms, 144 k-points, 1,352-point k-mesh for the density of states): 87 s to 2.0 min each on 16 vCPUs (Intel Xeon).", "Of these, the runs added for the analysis of the shells (methods run: r²SCAN+rVV10) used 23 vCPU-minutes.", "Of these, the runs added for the analysis of the band edges (methods run: r²SCAN+rVV10) used 32 vCPU-minutes.", "A calculation may also rest on runs that weren't added for it."]}}